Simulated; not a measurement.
{"formula": "C8H6BrCl3O", "space_group": "P-1", "property": "orbital make-up of the electronic states", "method": {"name": "r²SCAN+rVV10, with Löwdin's projections of the states", "program": "our DFT code", "known_error": "In our tests on 61 crystals, our DFT code and VASP agreed within 0.05 eV on a centre and 1 point on a share nine times in ten, but another choice of orbitals often changes a share by 10 to 60% of itself, and typically moves a centre by 0.1 eV, or by 0.3 for an early metal's d and 0.7 for a metal's p."}, "notes": ["Our DFT code projects the states on free atoms' orbitals, made orthogonal by Löwdin's method, and our own script averages over energy, so counts and shares are approximate.", "A shell's centre is the mean energy of the middle 80% of its filled states, over all its element's atoms, and its marks are the means around their 10% and 90% points. Its count includes its share of the bonds, so a formally empty shell has one too.", "What a shell has below the lowest energy that is counted, as in the 2s bands of N, O and F, is left out, so its count can be short.", "Energies are from the valence-band top, and states are counted down to −12 eV. A shell may have gaps between its marks, so its centre is a mean and needn't be a level. Weight in a distant band can pull a mark far out, and the centre too.", "The shares of the highest filled and the lowest empty state are means over any states that are degenerate with them. Those within 0.3 eV can differ, since a flatter band nearby can outweigh that state.", "The rest of the states lies in shells that aren't named, such as most elements' outer s, or in no orbital, as between the atoms.", "These states are calculated without spin–orbit coupling, which would split Br 4p.", "The remaining notes are on the crystal's structure and ground state.", "In a crystal of molecules, the gap in r²SCAN+rVV10 was typically 35 to 45% narrower than by G₀W₀ in our tests."], "structure": {"cell": {"a": 3.891, "b": 8.457, "c": 14.895, "alpha": 90.47, "beta": 94.37, "gamma": 92.71}, "sites": [["C", "2i", 0.014, 0.3037, 0.258], ["C", "2i", -0.0111, 0.8462, 0.703], ["C", "2i", 0.0695, 0.6457, 0.8997], ["C", "2i", 0.1078, 0.5719, 0.6926], ["C", "2i", 0.1062, 0.8729, 0.6185], ["C", "2i", 0.2086, 0.8031, 0.9391], ["C", "2i", 0.2253, 0.5949, 0.6077], ["C", "2i", 0.2221, 0.7458, 0.572], ["H", "2i", 0.0039, 0.8811, 0.9524], ["H", "2i", 0.0915, 0.4165, 0.0539], ["H", "2i", 0.1054, 0.9902, 0.5901], ["H", "2i", 0.2774, 0.5711, 0.8831], ["H", "2i", 0.3145, 0.496, 0.5708], ["H", "2i", 0.396, 0.8622, 0.8986], ["O", "2i", 0.1594, 0.328, 0.1791], ["Br", "2i", 0.45, 0.7638, 0.0569], ["Cl", "2i", 0.0995, 0.3839, 0.7364], ["Cl", "2i", 0.1591, 0.9978, 0.2379], ["Cl", "2i", 0.36, 0.7752, 0.465]], "relaxed_in": "r²SCAN+rVV10", "starting_structure": "a measured one from the Crystallography Open Database"}, "values": {"filled_shells": {"C 2p": {"electrons_per_atom": 2.6, "centre_eV": -5.08, "lower_mark_eV": -9.1, "upper_mark_eV": -0.9}, "H 1s": {"electrons_per_atom": 0.7, "centre_eV": -5.59, "lower_mark_eV": -9.9, "upper_mark_eV": -2.5}, "O 2p": {"electrons_per_atom": 4.3, "centre_eV": -4.19, "lower_mark_eV": -8.8, "upper_mark_eV": -1.1}, "Br 4p": {"electrons_per_atom": 5.1, "centre_eV": -1.77, "lower_mark_eV": -4.4, "upper_mark_eV": -0.8}, "Cl 3p": {"electrons_per_atom": 5.0, "centre_eV": -3.07, "lower_mark_eV": -6.3, "upper_mark_eV": -1.2}}, "shares_within_0.3_eV_of_the_valence_band_top_percent": {"C 2p": 60, "Cl 3p": 25, "O 2p": 10, "Br 4p": 3, "the rest": 2}, "shares_within_0.3_eV_of_the_conduction_band_bottom_percent": {"C 2p": 84, "Cl 3p": 5, "Br 4p": 1, "the rest": 10}, "shares_of_the_highest_filled_state_percent": {"C 2p": 58, "Cl 3p": 24, "O 2p": 12, "Br 4p": 4, "the rest": 3}, "shares_of_the_lowest_empty_state_percent": {"C 2p": 80, "Cl 3p": 5, "Br 4p": 2, "the rest": 13}}, "ground_state": {"method": "r²SCAN+rVV10", "program": "our DFT code", "energy_above_hull_meV_per_atom": 247, "magnetic_order": "none"}, "notes_on_the_results": {"notes": ["The remaining notes are on the crystal's structure and ground state.", "Its volume ends 8% smaller than in the measured structure from which it began. The calculation leaves out thermal and zero-point expansion."]}, "run_times": {"this_property": ["Our DFT code, r²SCAN+rVV10 single point with density of states (38 atoms, 63 k-points, 392-point k-mesh for the density of states): 93 s on 16 vCPUs (AMD EPYC)."]}}